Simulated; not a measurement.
{"formula": "Nb6Al7", "space_group": "R-3m", "property": "relaxed structure and formation energy", "method": {"name": "r²SCAN", "program": "dft", "known_error": "On alloys and other crystals with few anions or none in our tests, it missed measured formation enthalpies by 0.05 eV per atom and volumes by 1.5% on average. Its competing phases and elements may have used any of our builds. Put on one zero, their energies agreed within 0.13 meV per atom in nine of ten, but about one magnetic run in fifty ended in another state."}, "notes": ["A learned potential took the relaxation's first steps, and DFT finished it. No distortion of lower symmetry was looked for, except any that an order of spins or orbitals brings, so the crystal may be unstable against one.", "The hull is built from a list of measured and predicted phases of these elements, in the same method. Most of those were relaxed by a learned potential and then loosely by DFT, which in a few left the potential's cell as it was.", "In our tests the cohesive energies of 22 transition metals missed by 0.4 eV per atom on average, and a compound carries its elements' errors in proportion.", "The states at the Fermi level are averaged over about 0.1 eV.", "A label such as Nb1 counts that element's sites, in the structure's order.", "The formation energy is relative to bcc Nb and fcc Al.", "Our list of phases has no other structure of this formula, so none was compared."], "structure": {"cell": {"a": 5.165, "c": 27.448}, "sites": [["Nb", "6c", 0, 0, 0.1661], ["Nb", "6c", 0, 0, 0.3521], ["Nb", "6c", 0, 0, 0.4549], ["Al", "3a", 0, 0, 0], ["Al", "18h", 0.1643, 0.8357, 0.7451]], "relaxed_in": "r²SCAN", "before_relaxation": {"source": "a guess, made by putting other elements into another crystal's structure, and relaxing or resizing it with learned potentials", "space_group": "R-3m", "cell": {"a": 5.154, "c": 27.522}, "sites": [["Nb", "6c", 0, 0, 0.1662], ["Nb", "6c", 0, 0, 0.3515], ["Nb", "6c", 0, 0, 0.4548], ["Al", "3a", 0, 0, 0], ["Al", "18h", 0.1645, 0.8355, 0.7451]]}}, "values": {"formation_energy_eV_per_atom": -0.388, "energy_above_hull_meV_per_atom": 25, "cohesive_energy_eV_per_atom": 5.29, "band_gap_eV": 0.0, "states_at_fermi_level_per_eV_per_atom": 0.66, "unenhanced_sommerfeld_coefficient_mJ_per_K2_per_mol_of_atoms": 1.55, "density_g_per_cm3": 5.86, "volume_Å3_per_atom": 16.26, "magnetic_order": "none", "dimensions_of_bonding": 3, "is_polar": false, "nearest_neighbours_Å": {"Nb–Nb": 2.47, "Al–Al": 2.55, "Nb–Al": 2.84}, "neighbours": {"Nb1": "6 Al (3 at 2.84 and 3 at 2.85 Å) and 9 Nb (3 at 2.98, 3 at 3.22 and 3 at 3.23 Å)", "Nb2": "4 Nb (1 at 2.82 and 3 at 3.15 Å) and 12 Al (3 at 3.03, 3 at 3.05 and 6 at 3.06 Å)", "Nb3": "8 Nb (1 at 2.47, 1 at 2.82 and 6 at 3.22 to 3.23 Å) and 6 Al at 2.84 Å", "Al1": "6 Al at 2.63 Å and 6 Nb at 3.03 Å [icosahedron]", "Al2": "5 Al (2 at 2.55, 2 at 2.62 and 1 at 2.63 Å) and 7 Nb at 2.84 to 3.06 Å [icosahedron]"}, "lowest_mixture_of_other_formulas": [{"formula": "Nb2Al", "space_group": "P4_2/mnm", "share_of_atoms": 0.508, "formation_energy_eV_per_atom": -0.349, "structure_is_from": "the Materials Project"}, {"formula": "NbAl3", "space_group": "I4/mmm", "share_of_atoms": 0.492, "formation_energy_eV_per_atom": -0.481, "structure_is_from": "the Materials Project"}], "energy_above_that_mixture_meV_per_atom": 25}, "notes_on_the_results": {"notes": ["The relaxed crystal is itself among the listed phases, one built by analogy with a form of Ta₆Al₇.", "No lower state came from starting with parallel or opposed spins."]}, "run_times": {"relaxation_and_ground_state": ["The learned potential PET-MAD, first guess at the structure, which DFT may not use (13 atoms): 14 s on 4 vCPUs (AMD EPYC).", "r²SCAN single point, 8 runs (13 atoms): from 7 s (200 k-points, light settings) to 18 s (196 k-points, spin-polarised, light settings) on 4 vCPUs (AMD EPYC), summing to 92 s.", "r²SCAN single point, 3 runs (26 atoms, spin-polarised, light settings): from 9 s (98 k-points) to 19 s (100 k-points) on 16 vCPUs (AMD EPYC), summing to 42 s.", "r²SCAN relaxation (13 atoms, 196 k-points, 5 steps): 8 s on 16 vCPUs (AMD EPYC).", "r²SCAN single point with band energies (13 atoms, 256 k-points, bands at 150 k-points): 10 s on 16 vCPUs (AMD EPYC).", "Together these used 23 vCPU-minutes."]}}